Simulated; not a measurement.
{"step": "Al(C2H5)2(Cp)* → Al(C2H5)2* + (Cp)*", "abbreviations": {"Cp": "cyclopentadienyl, C5H5"}, "face": "γ-TiAl(110)", "about": "Part of a network of reactions for the thermal atomic layer deposition of TiAl on itself. The slab was cut from the crystal at rev-vdW-DF2's lattice (a = 2.808, c = 4.064 Å), and is 8.4 Å thick, with its lowest 57% of atoms held and Al outermost. Its indices are those of the usual four-atom cell, whose a is √2 times that one. In rev-vdW-DF2 it had the lowest surface energy, by only 1 to 3%, of 8 endings of 5 low-index faces that aren't polar, each in its smallest cell, at chemical potentials midway between those of the film's equilibria with its two neighbouring solids. In rev-vdW-DF2's tests of this slab with Cl, CO and an adatom, a finer k-mesh than the energies' moved an energy of adsorption by up to 0.02 eV (1.3%), a wider cell (where the site was the same) by 0.02 eV (1.4%), and more held layers by 0.09 eV (6.0%), where the percentages are of those energies' mean size. The film is taken to be this form of the crystal, though it may grow in another, or be amorphous. The clean slab has no moment in rev-vdW-DF2, but r²SCAN+rVV10 has a magnetic state that is 5 meV an atom lower, which isn't used.", "method": "Plane-wave PAW DFT in our DFT code. rev-vdW-DF2 made the structures and vibrations, from starts that learned potentials proposed, and r²SCAN+rVV10, optB88-vdW and RPBE are single points on those structures. optB88-vdW is close kin to rev-vdW-DF2, so their agreement shows little, and RPBE has no dispersion, so it binds large fragments too weakly. A star marks what is adsorbed. Each fragment is alone in its cell on a clean face, where a film that grows is crowded and rough. Energies are electronic, with no zero-point energy unless they say so. The slab is Al64Ti48, with its lowest 64 atoms held, in a cell of 1.83 nm² by 27.5 Å, with a dipole correction. Its k-mesh is 2×2 shifted for structures and 2×2 shifted for energies, which are extrapolated from a Gaussian smearing of 0.2 eV. Each energy had a search for lower electronic states. rev-vdW-DF2's also tested for a magnet, and the other methods have spin only where it found one. Wavenumbers are with the slab held still, so by the reduced mass the stretch of a bond to one of its atoms is too low, by up to about half where that atom is much the lighter. Reactants and products are each at their lowest found, and apart, from runs that aren't among those timed here. Free molecules and solids were relaxed in rev-vdW-DF2 too, in cells and meshes of their own, and each method has one cutoff for them and the slab. Atoms count as bonded within 1.22 times the sum of their covalent radii plus 0.1 Å, and hollows of different stacking aren't told apart.", "search": "The learned potential PET-MAD began 32 scans, and refined the lowest, which it also tried at 24 other places. Another learned potential climbed from 32 copies of the lowest tops. DFT tried 2 of the lowest paths, and a lower one may exist. Moves between sites and conformers are taken to be faster than the step. One calculator jumped between all these structures, which is the likely cause of any warning on its trajectory's energy.", "known_errors": ["Against 15 barriers of small molecules on Ru, Rh, Ir and NiAl, derived from measurements (three are those of functionals that match molecular beams, one of them RPBE), the mean absolute error was 0.41 eV (46% of the mean size) in rev-vdW-DF2, 0.50 (55%) in r²SCAN+rVV10, 0.35 (39%) in optB88-vdW and 0.16 (18%) in RPBE. On average rev-vdW-DF2 put the 7 from the gas 0.56 eV (77%) too low, the 5 splittings on the surface 0.29 eV (31%) too low and the 3 recombinations 0.28 eV (22%) too high. In rev-vdW-DF2, 29 differences between them of over 0.2 eV (0.87 on average) were 58% off, and 86% had the right sign. So rev-vdW-DF2 missed our pass mark (0.2 eV and 25%, with differences under 50% off and 85% right in sign). RPBE met it. Trends between faces are barely tested. No measured case had a halogen, a precursor or a large ligand, or was on Mo or a silicide.", "In all 26 whole reactions that were checked against tabulated enthalpies (of metal halides, carbonyls and RuO₄), all four methods put the way from the gaseous precursor to the film too far uphill, by a mean 1.6 to 1.9 eV a molecule (47% to 57% of the mean size). Their spread doesn't show this error, and how it's shared among the steps is unknown.", "A random 162 steps were searched again on PET-MAD alone, about three times as hard and from another seed. In rev-vdW-DF2 its top was over 0.1 eV lower (about 14% of a typical barrier) in 24, and that much higher in 11. Only 10 of the lower ones were converged saddles that lead to the products, and those were at most 0.5 eV lower.", "As a test of the program alone, VASP made r²SCAN+rVV10 single points on the same structures for 1099 steps of smaller fragments without spin. Its barriers differed from our DFT code's by a mean 0.004 eV (0.6% of their mean size), and by at most 0.03."], "outcome": "In DFT a rough band between a minimum of the reactants and one of the products showed no saddle above both, so the top is the highest minimum on it.", "top_above_the_reactants_eV": {"r²SCAN+rVV10": 0.27, "optB88-vdW": 0.23, "RPBE": 0.19}, "top_above_the_free_molecule_eV": {"r²SCAN+rVV10": -1.04, "optB88-vdW": -0.96, "RPBE": 0.46, "signs": "differ, but only by RPBE's"}, "rates": {"about": "By transition-state theory, at kT/h over the highest in free energy of the top and the two sides, with no tunnelling, diffusion or count of equivalent paths. Where two fragments meet, a constant is per site, and is to be multiplied by both coverages. The adsorbate's atoms vibrate harmonically on a rigid slab, with imaginary modes and those under 50 cm⁻¹ raised to that, which understates the entropy of what is loosely bound.", "°C": [200, 300, 400], "forward": {"rev-vdW-DF2_zero_point_change_to_the_top_eV": -0.01, "rev-vdW-DF2_prefactor_over_the_top_at_300_°C_per_s": "2.0e+13", "log10_rate_constant_per_s": {"rev-vdW-DF2": [10.8, 11.3, 11.7], "r²SCAN+rVV10": [10.5, 11.0, 11.4], "optB88-vdW": [10.9, 11.4, 11.8], "RPBE": [11.3, 11.7, 12.1], "range": [0.8, 0.7, 0.7], "range_without_RPBE": [0.4, 0.4, 0.4]}}, "from_the_gas": {"about": "Of an ideal gas that is trapped at every collision, and then either leaves or takes this step, on 15 sites a nm².", "collisions_per_site_and_s_at_10_Pa": [6600.0, 6000.0, 5500.0], "log10_chance_per_collision": {"rev-vdW-DF2": [0.0, 0.0, 0.0], "r²SCAN+rVV10": [0.0, 0.0, 0.0], "optB88-vdW": [0.0, 0.0, 0.0], "RPBE": [-11.3, -10.3, -9.5], "range": [11.3, 10.3, 9.5], "range_without_RPBE": [0.0, 0.0, 0.0]}}}, "in_rev-vdW-DF2": {"apart": {"Al(C2H5)2(Cp)*": "Al to 2 Al and 1 Ti; C to 1 Al (×2)", "(Cp)*": "C to 1 Al (×2)"}, "along_the_path": {"before": {"eV_against_the_top_on_the_structures_mesh": 0.0, "parting_Al1–C16_Å": 2.17, "bonded": "Al to 3 Al and 1 Ti; C to 1 Al"}, "top": {"eV_against_the_top_on_the_structures_mesh": 0.0, "parting_Al1–C16_Å": 2.17, "bonded": "Al to 3 Al and 1 Ti; C to 1 Al"}, "after": {"eV_against_the_top_on_the_structures_mesh": -0.75, "parting_Al1–C16_Å": 5.79, "bonded": "Al to 4 Al and 1 Ti; C to 1 Al (×4)"}}, "at_the_top": {"bonds_to_the_slab_Å": {"Al1–Al(s)": [2.63, 2.96, 3.16], "Al1–Ti(s)": [2.99], "C2–Al(s)": [2.3]}, "own_bonds_Å": {"Al1–C2": 2.21, "C2–C5": 1.54, "Al1–C9": 2.04, "C9–C12": 1.54, "Al1–C16": 2.17, "C16–C18": 1.44, "C18–C20": 1.39, "C20–C22": 1.43, "C16–C24": 1.46, "C22–C24": 1.4}, "bader_charge_e": -0.78, "bader_charges_e": {"Al1": 1.56, "C2": -0.79, "C5": 0.02, "C9": -0.64, "C12": 0.03, "C16": -0.44, "C18": -0.06, "C20": -0.05, "C22": -0.12, "C24": -0.22}, "work_function_eV": {"clean": 4.27, "with_it": 4.02}, "d_band_centre_of_the_bonded_atoms_when_clean_eV": 1.13, "largest_move_of_a_slab_atom_Å": 0.18, "wavenumbers_cm-1": "28 43 51 81 89 100 111 131 140 154 164 172 195 208 241 258 269 292 311 368 495 508 573 590 606 712 735 749 806 826 853 886 890 902 935 963 970 977 980 1008 1045 1059 1109 1167 1168 1197 1226 1243 1308 1352 1359 1364 1366 1391 1403 1431 1442 1443 1452 1455 2803 2816 2873 2919 2926 2952 2960 2969 2994 3007 3030 3061 3106 3107 3126", "structure_Å": "Al1 0.00 0.00 1.73; C2 0.15 2.09 2.44; H3 0.72 2.95 2.03; H4 0.83 1.78 3.25; C5 -1.16 2.62 3.04; H6 -1.51 1.99 3.86; H7 -1.98 2.65 2.30; H8 -1.04 3.65 3.43; C9 -1.67 -0.61 2.74; H10 -2.15 -1.51 2.30; H11 -2.42 0.19 2.60; C12 -1.50 -0.91 4.24; H13 -1.07 -0.06 4.78; H14 -0.84 -1.78 4.41; H15 -2.46 -1.14 4.72; C16 1.58 -0.61 3.09; H17 0.93 -0.21 3.88; C18 1.91 -2.02 3.11; H19 1.21 -2.82 3.37; C20 3.24 -2.18 2.78; H21 3.77 -3.13 2.68; C22 3.81 -0.89 2.58; H23 4.87 -0.67 2.42; C24 2.82 0.08 2.75; H25 2.99 1.15 2.86; Ti(s) 0.38 -0.46 -1.19; Al(s) 0.43 2.05 0.15; Al(s) 2.72 0.30 0.15; Al(s) -1.98 -1.36 0.01"}}, "notes": ["Al(C2H5)2* has no energy, as it relaxed to Al(C2H5)* + C2H5*.", "Whatever has over nine atoms other than H is in a wider cell than the rest. Each energy is taken against its own cell's clean slab.", "Past the top further bonds part, to give Al(C2H5)* + (Cp)* + C2H5*, so the path doesn't end at the equation's products, and any backward rate follows only from detailed balance.", "In RPBE the reactant lies above the free molecule at this structure, so that method's rates here mean little.", "No barrier was sought between the gas and its adsorbed state."], "run_times": ["a search for a fragment's poses with the learned potential PET-MAD (137 atoms): 1,822 s on 16 vCPUs (AMD EPYC).", "a search for a step's saddles with the learned potential PET-MAD (137 atoms): 2,526 s on 16 vCPUs (AMD EPYC).", "rev-vdW-DF2 search for a saddle and its ends in our DFT code, with the learned potential PET-MAD choosing the steps, 2 runs (137 atoms): 214 to 3,832 s each on 16 vCPUs (AMD EPYC).", "rev-vdW-DF2 relaxation of a slab in our DFT code (112 atoms): 58 s on 16 vCPUs (AMD EPYC).", "rev-vdW-DF2 single point on a slab in our DFT code, with a search for lower electronic states, 3 runs (112 to 137 atoms): 32 to 823 s each on 16 vCPUs (AMD EPYC, Intel Xeon).", "r²SCAN+rVV10 single point on a slab in our DFT code, with a search for lower electronic states, 2 runs (112 to 137 atoms): 96 to 180 s each on 16 vCPUs (AMD EPYC).", "optB88-vdW single point on a slab in our DFT code, with a search for lower electronic states, 2 runs (112 to 137 atoms): 50 to 53 s each on 16 vCPUs (AMD EPYC).", "RPBE single point on a slab in our DFT code, with a search for lower electronic states, 2 runs (112 to 137 atoms): 35 to 48 s each on 16 vCPUs (AMD EPYC).", "searches for saddles and their ends with a learned potential, and not DFT (137 atoms): 36 s on one shared H100.", "rev-vdW-DF2 force constants of an adsorbate by finite differences in our DFT code, 5 runs (137 atoms): 885 to 2,320 s each on 16 vCPUs (AMD EPYC, Intel Xeon)."]}